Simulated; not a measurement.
{"formula": "AgCd2GaS4", "space_group": "Pmn2_1", "property": "point defect", "of": {"defect": "Ag vacancy"}, "method": {"name": "DD-RSH-CAM supercell at one k-point, with the atoms held where r²SCAN left them after a search in PBEsol, and corrected for its size", "program": "VASP 6.6.1, with our DFT code for the band gap and the permittivities, and pydefect 0.10.1 for the correction", "known_error": "This sort of defect wasn't checked systematically, but donors' levels deeper than 0.1 eV were 0.4 eV from measured ones on average, and anion vacancies' 0.2 eV."}, "notes": ["Charges from +1 to −1 were calculated, in a supercell of 48 atoms whose images lie 9.6 Å apart. There, at one mean-value k-point, away from Γ, VASP relaxed eight defect structures with PBEsol, and then, with r²SCAN, the best at each charge that the defect held. A relaxation stops, often at its first step in the second functional, once it is predicted to gain under 4 meV more in the first or 8 meV in the second, and that gain is counted. One that runs out of steps may have up to 50 meV left. The size correction (after Kumagai and Oba) uses a static permittivity of 8.8 to 9.2 by axis.", "Only the nearest neighbours are listed, so longer bonds may be left out.", "The remaining notes are on the crystal's structure and ground state.", "r²SCAN puts Cu's and Ag's filled d levels too high, so such a compound's gap is typically 0.6 to 1.1 eV too narrow, and can close."], "caution": "Some of these results are doubtful; see the notes after them.", "structure": {"cell": {"a": 8.178, "b": 6.926, "c": 6.631}, "sites": [["Ag", "2a", 0, 0.1596, 0], ["Cd", "4b", 0.2472, 0.3239, 0.496], ["Ga", "2a", 0, 0.8228, 0.4998], ["S", "2a", 0, 0.1338, 0.6146], ["S", "2a", 0, 0.8201, 0.1557], ["S", "4b", 0.2324, 0.6749, 0.6125]], "relaxed_in": "r²SCAN", "starting_structure": "a measured one from the Crystallography Open Database"}, "values": {"host_band_gap_eV": 2.82, "stable_charges": [1, -1], "further_charges_may_be_stable": true, "transition_levels": [{"charges": "+1/-1", "above_valence_band_eV": 0.65, "below_conduction_band_eV": 2.17}]}, "ground_state": {"method": "r²SCAN", "program": "our DFT code", "energy_above_hull_meV_per_atom": 0, "magnetic_order": "none"}, "notes_on_the_results": {"notes": ["VASP then ran DD-RSH-CAM on three of the defect's structures and on the perfect cell, with the atoms held. Those are the states that were stable in r²SCAN or might become so, and the hybrid hasn't tested any other charge. The valence-band top is the perfect cell's highest level, moved by r²SCAN's step from its k-point to the true top, and the gap of 2.8 eV is DD-RSH-CAM's by our DFT code. DD-RSH-CAM's share of exact exchange falls from 100% at short range to 18% at long range, which is the inverse of the crystal's electronic permittivity, and is half way between at 0.4 Å.", "As the Fermi level rises through the gap, the defect's charge goes from +1 to −1. (+1/−1) lies 0.65 eV above the valence-band top and 2.17 eV below the conduction-band bottom. It takes more than one electron at once (negative U), and there the charge 0 lies 0.27 eV higher.", "Counting from the valence-band top, the study from r²SCAN's energies, in HSE06's gap of 2.2 eV, has (0/−1) at 0.31 eV. That puts (0/−1) 1.91 eV below HSE06's conduction-band bottom. That study's energy at a charge of 0 isn't plain r²SCAN's, whose self-interaction tends to spread a carrier. The trapped hole's energy is taken from its orbital, as calculated in the same structure without that carrier.", "At a charge of −1, its 4 nearest S (at first 2.57 Å away) move about 0.05 Å inwards. At a charge of +1, one S atom nearby moves 1.0 Å towards the site, and then has 1 S at 2.11 Å and 1 Ga at 2.41 Å, while one other S atom moves 1.0 Å.", "With self-interaction taken out, the study in r²SCAN traps a hole 0.31 eV from the valence-band top, at a charge of 0. Methods can differ by half an eV or more on such a carrier, even on one structure.", "No starting structure put a second hole into the first one's distortion, so a state with two may lie lower than any here, which would deepen its level or add one."]}, "run_times": {"this_property": ["Our DFT code, r²SCAN DFPT permittivity and Born charges with their ground state (16 atoms, 48 k-points, 180-point k-mesh for the density and further k-points of its own for the field's response): 4.9 min on 16 vCPUs (Intel Xeon).", "Our DFT code, RPA@r²SCAN dielectric matrix at one q-point with its ground state (16 atoms, 2 k-points, 1,567 empty bands, 150 eV screening cutoff): 2.3 min on 16 vCPUs (Intel Xeon).", "Our DFT code, DD-RSH-CAM single point (16 atoms, 36 k-points): 2.9 min on 16 vCPUs (Intel Xeon).", "Our DFT code, r²SCAN single point (16 atoms, 36 k-points): 11 s on 4 vCPUs (AMD EPYC).", "Our DFT code, HSE06 single point (16 atoms, 36 k-points): 1.9 min on 16 vCPUs (AMD EPYC).", "Our DFT code, r²SCAN single point with band energies (16 atoms, 54 k-points, bands at 4 k-points): 26 s on 4 vCPUs (AMD EPYC).", "Our DFT code, r²SCAN DFPT Γ-point phonons, permittivity and Born charges with their ground state (16 atoms, 48 k-points, 180-point k-mesh for the density and further k-points of its own for the field's response): 3.2 min on 16 vCPUs (AMD EPYC).", "pydefect, finite-size charge corrections, 17 runs: 2 to 4 s each on 4 vCPUs, summing to 45 s.", "Its runs, timed or not, include those on the perfect crystal, and the semilocal search for the defect's structures."]}}